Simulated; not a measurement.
{"series": "Core levels of the products of the adsorption of the compounds SiX4 on bare monoclinic ZrO₂(-111)", "what_changes": "the ligands", "about": "These values are gathered from the members' own records, and the series may have further members that aren't given here. A pair of members is compared in the methods that have both. The methods disagree on it if two put it in opposite orders, each by more than any stated margin, and it's otherwise too close to tell if one is within that margin. Signs are counted likewise. A percentage is null where the mean size is within the margin. Agreement between methods doesn't show that they're right.", "quantities": [{"quantity": "Si 2p3/2 binding energy from the clean face's vacuum level, in eV", "methods_and_checks": ["Plane-wave PAW DFT in VASP 6.6.1, as the difference of total energies with and without a core hole, corrected on a surface for the hole's periodic images. Each functional takes the same structure, which r²SCAN+rVV10 in our DFT code relaxed, mostly from a learned potential's proposal. Each element's binding energies are tied to one measured line, so the functionals' agreement on their size shows little, and it's their changes between members that test them. The runs have a frozen core, and on our test molecules r²SCAN's 2p shifts of Al, Si, P and S were on average 6 to 7% larger than all-electron PySCF's, by up to 0.6 eV, and some metals' were off by as large a share or more. A small shift whose initial- and final-state parts nearly cancel can be off by a larger one. A member with unlike atoms of an element gives the sort that its note names. Unless the quantity names an element, that atom can be of another element from one member to the next, as the one that binds comes first. Outside metals each face has its own zero, its vacuum level, so a change of binding energy between faces includes that of their potentials, and spectra wouldn't show it as it stands. Members can differ in their site and coverage, and their own records have the known errors."], "members": [{"member": "SiH4", "note": "2p3/2 of Si in SiH3, bonded to 3 H, and to O of the surface; its sort is unchecked against measurements", "r²SCAN": 105.71, "HSE06": 105.76, "PBEsol": 105.64}, {"member": "SiF4", "note": "2p3/2 of Si in F3Si, bonded to 3 F, and to O of the surface; its sort is unchecked against measurements", "r²SCAN": 109.47, "HSE06": 109.59, "PBEsol": 109.16}, {"member": "SiCl4", "note": "2p3/2 of Si in Cl3Si, bonded to 3 Cl, and to O of the surface; its sort is unchecked against measurements", "r²SCAN": 108.79, "HSE06": 108.91, "PBEsol": 108.55}, {"member": "SiBr4", "note": "2p3/2 of Si in Br3Si, bonded to 3 Br, and to O of the surface; its sort is unchecked against measurements", "r²SCAN": 108.51, "HSE06": 108.64, "PBEsol": 108.31}], "agreement": {"margin": 0.1, "all methods": {"on_each_member's_sign": {"agree": 4, "disagree": 0}, "on_each_pair's_order": {"agree": 6, "disagree": 0}}, "HSE06 against r²SCAN": {"on_each_member's_sign": {"agree": 4, "disagree": 0}, "on_each_pair's_order": {"agree": 6, "disagree": 0}, "mean_difference": 0.105, "mean_absolute_difference_as_percent_of_the_mean_size": 0.1, "mean_absolute_difference_in_changes_between_members_as_percent_of_their_mean_size": 2.1}, "PBEsol against r²SCAN": {"on_each_member's_sign": {"agree": 4, "disagree": 0}, "on_each_pair's_order": {"agree": 6, "disagree": 0}, "mean_difference": -0.205, "mean_absolute_difference_as_percent_of_the_mean_size": 0.2, "mean_absolute_difference_in_changes_between_members_as_percent_of_their_mean_size": 6.6}}}, {"quantity": "shift of the named atom's line from the free molecule's, in eV", "methods_and_checks": ["Plane-wave PAW DFT in VASP 6.6.1, as the difference of total energies with and without a core hole, corrected on a surface for the hole's periodic images. Each functional takes the same structure, which r²SCAN+rVV10 in our DFT code relaxed, mostly from a learned potential's proposal. Each element's binding energies are tied to one measured line, so the functionals' agreement on their size shows little, and it's their changes between members that test them. The runs have a frozen core, and on our test molecules r²SCAN's 2p shifts of Al, Si, P and S were on average 6 to 7% larger than all-electron PySCF's, by up to 0.6 eV, and some metals' were off by as large a share or more. A small shift whose initial- and final-state parts nearly cancel can be off by a larger one. A member with unlike atoms of an element gives the sort that its note names. Unless the quantity names an element, that atom can be of another element from one member to the next, as the one that binds comes first. Outside metals each face has its own zero, its vacuum level, so a change of binding energy between faces includes that of their potentials, and spectra wouldn't show it as it stands. Members can differ in their site and coverage, and their own records have the known errors."], "members": [{"member": "SiH4", "note": "2p3/2 of Si in SiH3, bonded to 3 H, and to O of the surface; counted from free SiH4's Si bonded to 4 H; its sort is unchecked against measurements", "r²SCAN": -1.39, "HSE06": -1.34, "PBEsol": -1.46}, {"member": "SiF4", "note": "2p3/2 of Si in F3Si, bonded to 3 F, and to O of the surface; counted from free SiF4's Si bonded to 4 F; its sort is unchecked against measurements", "r²SCAN": -2.4, "HSE06": -2.38, "PBEsol": -2.43}, {"member": "SiCl4", "note": "2p3/2 of Si in Cl3Si, bonded to 3 Cl, and to O of the surface; counted from free SiCl4's Si bonded to 4 Cl; its sort is unchecked against measurements", "r²SCAN": -1.41, "HSE06": -1.37, "PBEsol": -1.43}, {"member": "SiBr4", "note": "2p3/2 of Si in Br3Si, bonded to 3 Br, and to O of the surface; counted from free SiBr4's Si bonded to 4 Br; its sort is unchecked against measurements", "r²SCAN": -1.14, "HSE06": -1.1, "PBEsol": -1.16}], "agreement": {"margin": 0.1, "all methods": {"on_each_member's_sign": {"agree": 4, "disagree": 0}, "on_each_pair's_order": {"agree": 5, "disagree": 0, "too_close_to_tell": 1}}, "HSE06 against r²SCAN": {"on_each_member's_sign": {"agree": 4, "disagree": 0}, "on_each_pair's_order": {"agree": 5, "disagree": 0, "too_close_to_tell": 1}, "mean_difference": 0.0375, "mean_absolute_difference_as_percent_of_the_mean_size": 2.4, "mean_absolute_difference_in_changes_between_members_as_percent_of_their_mean_size": 2.4}, "PBEsol against r²SCAN": {"on_each_member's_sign": {"agree": 4, "disagree": 0}, "on_each_pair's_order": {"agree": 5, "disagree": 0, "too_close_to_tell": 1}, "mean_difference": -0.035, "mean_absolute_difference_as_percent_of_the_mean_size": 2.2, "mean_absolute_difference_in_changes_between_members_as_percent_of_their_mean_size": 4.2}}}, {"quantity": "shift from the substrate's own line, of a surface atom that the species has changed, in eV", "methods_and_checks": ["Plane-wave PAW DFT in VASP 6.6.1, as the difference of total energies with and without a core hole, corrected on a surface for the hole's periodic images. Each functional takes the same structure, which r²SCAN+rVV10 in our DFT code relaxed, mostly from a learned potential's proposal. Each element's binding energies are tied to one measured line, so the functionals' agreement on their size shows little, and it's their changes between members that test them. The runs have a frozen core, and on our test molecules r²SCAN's 2p shifts of Al, Si, P and S were on average 6 to 7% larger than all-electron PySCF's, by up to 0.6 eV, and some metals' were off by as large a share or more. A small shift whose initial- and final-state parts nearly cancel can be off by a larger one. A member with unlike atoms of an element gives the sort that its note names. Unless the quantity names an element, that atom can be of another element from one member to the next, as the one that binds comes first. Outside metals each face has its own zero, its vacuum level, so a change of binding energy between faces includes that of their potentials, and spectra wouldn't show it as it stands. Members can differ in their site and coverage, and their own records have the known errors."], "members": [{"member": "SiH4", "note": "1s of surface O bonded to 2 Zr, and to Si of the species; its sort is unchecked against measurements", "r²SCAN": 0.52, "HSE06": 0.47, "PBEsol": 0.45}, {"member": "SiF4", "note": "3d5/2 of surface Zr bonded to 6 O, and to F of the species; its sort is unchecked against measurements", "r²SCAN": 0.13, "HSE06": 0.14, "PBEsol": 0.12}, {"member": "SiCl4", "note": "3d5/2 of surface Zr bonded to 6 O, and to Cl of the species; its sort is unchecked against measurements", "r²SCAN": 0.07, "HSE06": 0.07, "PBEsol": 0.05}, {"member": "SiBr4", "note": "3d5/2 of surface Zr bonded to 6 O, and to Br of the species; its sort is unchecked against measurements", "r²SCAN": -0.03, "HSE06": -0.04, "PBEsol": -0.05}], "agreement": {"margin": 0.1, "all methods": {"on_each_member's_sign": {"agree": 2, "disagree": 0, "too_close_to_tell": 2}, "on_each_pair's_order": {"agree": 4, "disagree": 0, "too_close_to_tell": 2}}, "HSE06 against r²SCAN": {"on_each_member's_sign": {"agree": 2, "disagree": 0, "too_close_to_tell": 2}, "on_each_pair's_order": {"agree": 4, "disagree": 0, "too_close_to_tell": 2}, "mean_difference": -0.0125, "mean_absolute_difference_as_percent_of_the_mean_size": 9.3, "mean_absolute_difference_in_changes_between_members_as_percent_of_their_mean_size": 11.1}, "PBEsol against r²SCAN": {"on_each_member's_sign": {"agree": 2, "disagree": 0, "too_close_to_tell": 2}, "on_each_pair's_order": {"agree": 4, "disagree": 0, "too_close_to_tell": 2}, "mean_difference": -0.03, "mean_absolute_difference_as_percent_of_the_mean_size": 16.0, "mean_absolute_difference_in_changes_between_members_as_percent_of_their_mean_size": 10.5}}}]}